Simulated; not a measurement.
{"formula": "Ba3SnS5", "space_group": "I4/mcm", "property": "electronic permittivity and Born charges", "method": {"name": "HSE06 perturbation theory, with the ions held, on the structure from r²SCAN+rVV10", "program": "dft", "known_error": "In our tests of HSE06 on 19 crystals without moments, the electronic permittivity was typically 2% from the measured one, and at worst 35% too low."}, "notes": ["The indices and the reflectance, at normal incidence, hold well below the gap and above the vibrations, and the polarisability is by Clausius and Mossotti's relation. A single permittivity is a mean over directions, and the single index and the reflectance follow from the mean electronic permittivity. The principal indices are listed lowest first, and the birefringence is their spread.", "Tensors have x along a and y in the plane of a and b, and a Born tensor is that of the atom at its site's listed position, with a row for each direction of the field. An element's sites are numbered in the structure's order.", "The values leave out spin–orbit coupling.", "The remaining notes are on the crystal's structure and ground state.", "The gap in r²SCAN+rVV10 is typically 20 to 30% too narrow, by our tests."], "caution": "Some of these results are doubtful; see the notes after them.", "structure": {"cell": {"a": 8.392, "c": 14.447}, "sites": [["Ba", "4a", 0, 0, 0.25], ["Ba", "8h", 0.1612, 0.6612, 0], ["Sn", "4b", 0, 0.5, 0.25], ["S", "4c", 0, 0, 0], ["S", "16l", 0.1548, 0.6548, 0.3527]], "relaxed_in": "r²SCAN+rVV10", "starting_structure": "a calculated one from the Materials Project"}, "values": {"electronic_permittivity": 4.98, "refractive_index": 2.23, "principal_refractive_indices": [2.216, 2.216, 2.265], "birefringence": 0.049, "reflectance_below_the_gap": 0.145, "electronic_polarisability_Å3_per_formula_unit": 34.6, "electronic_permittivity_tensor": [[4.91, 0, 0], [0, 4.91, 0], [0, 0, 5.13]], "born_charges_e": [{"site": "Ba1", "mean": 2.79, "tensor": [[2.78, 0, 0], [0, 2.78, 0], [0, 0, 2.82]]}, {"site": "Ba2", "mean": 2.75, "tensor": [[2.78, -0.04, 0], [-0.04, 2.78, 0], [0, 0, 2.69]]}, {"site": "Sn", "mean": 3.02, "tensor": [[2.72, 0, 0], [0, 2.72, 0], [0, 0, 3.62]]}, {"site": "S1", "mean": -2.74, "tensor": [[-2.88, 0.38, 0], [-0.38, -2.88, 0], [0, 0, -2.47]]}, {"site": "S2", "mean": -2.14, "tensor": [[-2.05, -0.37, -0.36], [-0.37, -2.05, -0.36], [-0.41, -0.41, -2.34]]}]}, "ground_state": {"method": "r²SCAN+rVV10", "program": "dft", "energy_above_hull_meV_per_atom": 22, "magnetic_order": "none"}, "notes_on_the_results": {"notes": ["Those differ slightly, which adds to the error of any difference between the runs, and can by itself fail a check.", "The field's k-mesh was a little too coarse. So HSE06's response is corrected by two thirds of the change that r²SCAN shows from that mesh to a converged one, since HSE06's electronic permittivity changed by about that share in our tests. Uncorrected, the mean electronic permittivity is 4.92.", "The structure's stability wasn't tested in HSE06. In r²SCAN+rVV10 a vibration at Γ is imaginary, at 30i cm⁻¹."]}, "run_times": {"this_property": ["HSE06 single point (18 atoms, 16 k-points): 20 s on 16 vCPUs (Intel Xeon).", "HSE06 DFPT permittivity and Born charges with their ground state (18 atoms, 16 k-points): 6.2 min on 32 vCPUs (Intel Xeon).", "r²SCAN DFPT permittivity and Born charges with their ground state (18 atoms, 16 k-points): 1.8 min on 16 vCPUs (Intel Xeon).", "r²SCAN DFPT permittivity and Born charges with their ground state (18 atoms, 32 k-points, further k-points of its own for the field's response): 29 s on 16 vCPUs (AMD EPYC).", "Together these used 4.0 vCPU-hours."]}}